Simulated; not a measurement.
{"formula": "Cu2MnSiSe4", "space_group": "Pmn2_1", "property": "surface energy and band edges", "of": {"face": "(0 1 0)", "termination": "2 Se, with 2 Cu at 0.11 Å beneath it as cut"}, "method": {"name": "r²SCAN on a slab, with HSE06 for the band edges that are marked so", "program": "dft", "known_error": "Magnets with a gap are untested, and on ten faces of other crystals ionisation energies were on average 0.8 eV too low in r²SCAN and 0.4 eV off in HSE06, and up to 1.7 and 1.1 too low."}, "notes": ["The slab was started in the crystal's magnetic order, and no other was tried at the face.", "The moments are sizes, for each element's outermost atoms, however deep those lie. Each is within a sphere whose radius is about 0.4 of its atom's shortest bond, so a change in that bond at the face changes the value by that alone.", "The cut breaks 7.8 Cu–Se (2.44 Å) bonds per nm², for the two new faces together.", "The slab's atoms weren't shaken in DFT, so any distortion that orders the orbitals at the face may have been missed. In our tests with a U on six faces whose ions have a choice of orbitals, shaking lowered two surface energies, by 12 and 23%.", "The slab is bare and stoichiometric. A learned potential (PET-OMat) chose its cut and starting positions, from which r²SCAN relaxed it, with its middle held. A reconstruction may have been missed.", "The remaining notes are on the crystal's structure and ground state.", "r²SCAN can choose the wrong magnetic order, or give one to a crystal that really has none."], "caution": "The crystal's structure or ground state is in some doubt; see the notes after the results.", "values": {"surface_energy_J_per_m2": 0.2, "ionisation_energy_eV": 5.07, "electron_affinity_eV": 3.78, "ionisation_energy_hse06_eV": 5.63, "electron_affinity_hse06_eV": 3.52, "gap_at_face_eV": 1.29, "tensile_surface_stress_averaged_over_directions_N_per_m": 0.3, "outer_atoms_move_out_from_slab_middle_A": {"Se": 0.08}, "moment_within_spheres_of_topmost_atoms_μB": {"Mn": 4.27}, "their_moment_within_spheres_in_the_crystal_μB": {"Mn": 4.27}}, "structure": {"cell": {"a": 7.906, "b": 6.755, "c": 6.498}, "sites": [["Cu", "4b", 0.2521, 0.1765, 0], ["Mn", "2a", 0, 0.6544, 0.0099], ["Si", "2a", 0, 0.3257, 0.5094], ["Se", "2a", 0, 0.3085, 0.1552], ["Se", "2a", 0, 0.6488, 0.6181], ["Se", "4b", 0.2343, 0.161, 0.6314]], "relaxed_in": "r²SCAN", "starting_structure": "a calculated one from the Materials Project", "slab": {"atoms": 96, "thickness_A": 20.3, "surface_cell": {"a": 10.23, "b": 10.23, "gamma": 78.8}}}, "ground_state": {"method": "r²SCAN", "program": "dft", "energy_above_hull_meV_per_atom": 3, "magnetic_order": "antiferromagnetic"}, "notes_on_the_results": {"notes": ["The remaining notes are on the crystal's structure and ground state.", "Without a U, the gap in r²SCAN of a compound with moments on an open d shell can be several times too narrow."]}, "run_times": {"this_property": ["The learned potential PET-OMat, first guess at the structure, which DFT may not use (32 atoms): 13 s on 4 vCPUs (AMD EPYC).", "The learned potential PET-OMat, screening and relaxations of candidate slabs, 5 runs: from 16 s (at most 96 atoms) to 7.5 min (at most 132 atoms, 5 faces) on 16 vCPUs (AMD EPYC), summing to 20 min.", "r²SCAN relaxation in a fixed cell, 6 runs (spin-polarised, cell with vacuum): from 67 s (64 atoms, 4 k-points, 4 steps) to 8.8 min (192 atoms, 2 k-points, 5 steps) on 16 vCPUs (AMD EPYC), summing to 26 min.", "r²SCAN single point, 11 runs (spin-polarised): from 20 s (32 atoms, 16 k-points) to 11 min (192 atoms, 4 k-points, cell with vacuum) on 16 vCPUs (AMD EPYC), summing to 22 min.", "r²SCAN single point with band energies, 3 runs (spin-polarised): from 22 s (32 atoms, 12 k-points, bands at 1 k-point) to 7.9 min (96 atoms, 4 k-points, bands at 14 k-points, cell with vacuum) on 16 vCPUs (AMD EPYC), summing to 15 min.", "r²SCAN single point with band energies (192 atoms, 4 k-points, bands at 14 k-points, spin-polarised, cell with vacuum): 25 min on 32 vCPUs (Intel Xeon).", "HSE06 single point with band energies (32 atoms, 12 k-points, bands at 1 k-point, spin-polarised): 2.0 min on 32 vCPUs (AMD EPYC).", "HSE06 single point, 2 runs (64 atoms, spin-polarised, cell with vacuum): 2.0 min (1 k-point) and 10 min (4 k-points) on 16 vCPUs (AMD EPYC).", "Together these used 39 vCPU-hours.", "These runs were for 3 cuts of its faces together."]}}